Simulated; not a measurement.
{"formula": "La3Ru3Zn8", "space_group": "Immm", "property": "relaxed structure and formation energy", "method": {"name": "r²SCAN", "program": "dft", "known_error": "On alloys and other crystals with few anions or none in our tests, it missed measured formation enthalpies by 0.05 eV per atom and volumes by 1.5% on average. Its competing phases and elements may have used any of our builds. Put on one zero, their energies agreed within 0.13 meV per atom in nine of ten, but about one magnetic run in fifty ended in another state."}, "notes": ["A learned potential took the relaxation's first steps, and DFT finished it. No distortion of lower symmetry was looked for, except any that an order of spins or orbitals brings, so the crystal may be unstable against one.", "The hull is built from a list of measured and predicted phases of these elements, in the same method. Most of those were relaxed by a learned potential and then loosely by DFT, which in a few left the potential's cell as it was.", "In our tests the cohesive energies of 22 transition metals missed by 0.4 eV per atom on average, and a compound carries its elements' errors in proportion.", "The states at the Fermi level are averaged over about 0.1 eV.", "A label such as La1 counts that element's sites, in the structure's order.", "The formation energy is relative to double hcp La, hcp Ru and hcp Zn.", "Our list of phases has no other structure of this formula, so none was compared."], "structure": {"cell": {"a": 4.33, "b": 9.906, "c": 12.41}, "sites": [["La", "2a", 0, 0, 0], ["La", "4i", 0, 0, 0.3406], ["Ru", "2d", 0.5, 0, 0.5], ["Ru", "4h", 0, 0.2225, 0.5], ["Zn", "8l", 0, 0.2748, 0.1161], ["Zn", "8l", 0, 0.355, 0.3271]], "relaxed_in": "r²SCAN", "before_relaxation": {"source": "a calculated one from the Alexandria database", "space_group": "Immm", "cell": {"a": 4.376, "b": 9.931, "c": 12.524}, "sites": [["La", "2a", 0, 0, 0], ["La", "4i", 0, 0, 0.3419], ["Ru", "2d", 0.5, 0, 0.5], ["Ru", "4h", 0, 0.2233, 0.5], ["Zn", "8l", 0, 0.2748, 0.117], ["Zn", "8l", 0, 0.3583, 0.3265]]}}, "values": {"formation_energy_eV_per_atom": -0.274, "energy_above_hull_meV_per_atom": 72, "cohesive_energy_eV_per_atom": 3.31, "band_gap_eV": 0.0, "states_at_fermi_level_per_eV_per_atom": 0.51, "unenhanced_sommerfeld_coefficient_mJ_per_K2_per_mol_of_atoms": 1.2, "density_g_per_cm3": 7.75, "volume_Å3_per_atom": 19.01, "magnetic_order": "none", "dimensions_of_bonding": 3, "is_polar": false, "nearest_neighbours_Å": {"Ru–Zn": 2.52, "La–Ru": 2.93, "La–Zn": 3.08}, "neighbours": {"La1": "12 Zn (4 at 3.08 and 8 at 3.37 Å) and 4 Ru at 3.50 Å", "La2": "4 Ru (2 at 2.93 and 2 at 2.96 Å) and 10 Zn (4 at 3.16, 4 at 3.33 and 2 at 3.52 Å)", "Ru1": "4 Zn at 2.66 Å, 4 La at 2.93 Å and 4 Ru at 3.09 Å", "Ru2": "6 Zn (2 at 2.52 and 4 at 2.60 Å), 4 La (2 at 2.96 and 2 at 3.50 Å) and 2 Ru at 3.09 Å", "Zn1": "3 Ru (2 at 2.60 and 1 at 2.66 Å), 4 Zn (2 at 2.61, 1 at 2.74 and 1 at 2.88 Å) and 3 La (1 at 3.08 and 2 at 3.16 Å)", "Zn2": "1 Ru at 2.52 Å, 4 Zn (2 at 2.61, 1 at 2.74 and 1 at 2.87 Å) and 5 La (2 at 3.33, 2 at 3.37 and 1 at 3.52 Å)"}, "shortest_distances_of_other_pairs_Å": {"La–La": 3.96}, "lowest_mixture_of_other_formulas": [{"formula": "LaRuZn2", "space_group": "Pnma", "share_of_atoms": 0.714, "formation_energy_eV_per_atom": -0.367, "structure_is_by_analogy": true}, {"formula": "La2Ru3Zn14", "space_group": "R-3m", "share_of_atoms": 0.226, "formation_energy_eV_per_atom": -0.276, "structure_is_from": "our own calculations"}, {"formula": "LaZn4", "space_group": "Cmcm", "share_of_atoms": 0.059, "formation_energy_eV_per_atom": -0.372, "structure_is_from": "the Materials Project"}], "energy_above_that_mixture_meV_per_atom": 72}, "notes_on_the_results": {"notes": ["No lower state came from starting with parallel or opposed spins."]}, "run_times": {"relaxation_and_ground_state": ["The learned potential PET-MAD, first guess at the structure, which DFT may not use (14 atoms): 19 s on 4 vCPUs (AMD EPYC).", "r²SCAN single point, 4 runs (14 atoms): from 9 s (144 k-points, light settings) to 48 s (40 k-points, spin-polarised) on 4 vCPUs, summing to 77 s.", "r²SCAN single point, 9 runs: from 7 s (14 atoms, 135 k-points, spin-polarised, light settings) to 54 s (28 atoms, 72 k-points, spin-polarised, light settings) on 16 vCPUs, summing to 2.6 min.", "r²SCAN relaxation (14 atoms, 135 k-points, 5 steps): 14 s on 16 vCPUs (AMD EPYC).", "r²SCAN single point with band energies (14 atoms, 160 k-points, bands at 166 k-points): 20 s on 16 vCPUs (AMD EPYC).", "Together these used 58 vCPU-minutes."]}}